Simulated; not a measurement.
{"formula": "LiYBe2H8", "space_group": "P-3m1", "property": "effective masses", "method": {"name": "r²SCAN without spin–orbit coupling or phonons, as the bare bands' conductivity masses, averaged over each edge's carriers at 300 K", "program": "The DFT code and BoltzTraP2 26.3.1", "known_error": "In our tests against HSE06 with spin–orbit coupling, r²SCAN's mean masses were 8% off for the electrons of 12 semiconductors and 13% off for the holes of nine, which were mostly too light."}, "notes": ["A carrier's mass is the harmonic mean over directions.", "The distance to the next band is the least at one k-point, among the states within 0.1 eV of the edge.", "Coordinates of k are in the reciprocal axes of the conventional cell.", "The remaining notes are on the crystal's structure and ground state.", "The gap in r²SCAN is typically 20 to 30% too narrow, by our tests."], "structure": {"cell": {"a": 4.521, "c": 6.379}, "sites": [["Li", "1a", 0, 0, 0], ["Y", "1b", 0, 0, 0.5], ["Be", "2d", "1/3", "2/3", 0.2781], ["H", "2d", "1/3", "2/3", 0.5082], ["H", "6i", 0.1617, 0.8383, 0.2192]], "relaxed_in": "r²SCAN", "starting_structure": "a calculated one from the Alexandria database"}, "values": {"electron_mass_mₑ": 0.71, "electron_masses_by_direction_mₑ": {"in the ab plane": 0.51, "along c": 3.7}, "electron_density_of_states_mass_mₑ": 1.6, "effective_density_of_conduction_states_at_300_K_per_cm3": 4.9e+19, "conduction_bottom_at": "A", "distance_to_the_next_conduction_band_eV": 0.0, "hole_mass_mₑ": 1.1, "hole_masses_by_direction_mₑ": {"in the ab plane": 0.95, "along c": 1.4}, "hole_density_of_states_mass_mₑ": 4.3, "effective_density_of_valence_states_at_300_K_per_cm3": 2.2e+20, "valence_top_at": "near k = (0.16, 0.16, 0.5)", "distance_to_the_next_valence_band_eV": 0.33}, "ground_state": {"method": "r²SCAN", "program": "dft", "energy_above_hull_meV_per_atom": 28, "magnetic_order": "none"}, "notes_on_the_results": {"notes": ["Two bands meet at the conduction bottom, to within 5 meV.", "The remaining notes are on the crystal's structure and ground state.", "The crystal's relaxation began in space group P-3 with 12 atoms in the primitive cell, and ended within 0.03 Å of the higher symmetry of space group P-3m1."]}, "run_times": {"this_property": ["r²SCAN single point with band energies, 2 runs (12 atoms, 81 k-points): 7 s (bands at 1 k-point) and 10 s (bands at 88 k-points) on 4 vCPUs (Intel Xeon).", "r²SCAN single point with band energies, 4 runs (12 atoms, 81 k-points): from 3 s (bands at 320 k-points) to 6 s (bands at 269 k-points) on 16 vCPUs (Intel Xeon), summing to 20 s.", "BoltzTraP2, band interpolation and Boltzmann transport (12 atoms, 5 bands, 605 irreducible k-points): 10 s on 4 vCPUs (Intel Xeon).", "Together these used 7.1 vCPU-minutes."]}}